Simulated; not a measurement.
{"formula": "CaTiSiO5", "space_group": "C2/c", "property": "the elastic constants, and the bulk, shear and Young's moduli", "method": {"name": "small strains, starting from the crystal as relaxed in PBEsol", "program": "our DFT code", "run_in": "PBEsol", "as_run": ["Our DFT code strained the relaxed crystal, in PBEsol."], "by_quantity": ["bulk modulus: PBEsol, Hill's mean"], "in_general": "The cell is strained slightly along each independent direction, its atoms are relaxed, and the elastic constants are read from the stresses, in the ground state's own method and magnetic order. The moduli are Hill's means for a dense polycrystal at 0 K. They say how a perfect crystal gives at first, and nothing of when it yields or breaks. Our DFT code, VASP or ABINIT gives the forces and stresses, and our own scripts fit the constants to them. Outside our DFT code they also relax the atoms, and they correct VASP's stress for its cutoff."}, "notes": ["Our DFT code strained the relaxed crystal, in PBEsol."], "structure": {"cell": {"a": 6.564, "b": 8.675, "c": 7.035, "beta": 113.86}, "sites": [["Ca", "4e", 0, 0.3291, 0.25], ["Ti", "4a", 0, 0, 0], ["Si", "4e", 0, 0.6809, 0.25], ["O", "4e", 0, 0.0703, 0.25], ["O", "8f", 0.1021, 0.2125, 0.616], ["O", "8f", 0.1858, 0.4365, 0.911]], "relaxed_in": "PBEsol", "starting_structure": "a calculated one from the Materials Project"}, "values": {"bulk_modulus_in_GPa": 129, "shear_modulus_in_GPa": 71, "Young's_modulus_in_GPa": 180}, "notes_on_the_results": {"notes": ["Elastic constants in GPa (atoms relaxed under strains of about 1%, x along a and y in the plane of a and b): C₁₁ = 194, C₁₂ = 77.7, C₁₃ = 61.6, C₂₂ = 312, C₂₃ = 88.0, C₃₃ = 242, C₄₄ = 51.9, C₅₅ = 101, C₆₆ = 66.7, C₁₅ = 44.9, C₂₅ = 7.5, C₃₅ = −17.0, C₄₆ = 23.5.", "A polycrystal, by Hill's mean: bulk modulus 129 GPa, shear modulus 71.1 GPa, Young's modulus 180 GPa, Poisson's ratio 0.27."]}, "run_times": {"this_calculation": ["Our DFT code, PBEsol relaxation in a fixed cell for the elastic constants, 9 runs (16 atoms, 96 k-points): from 6 s to 28 s (both of those: 5 steps) on 16 vCPUs, summing to 2.2 min."]}}